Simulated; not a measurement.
{"material": "amorphous Sb₄₁Te₃₀S₂₉", "family": "selector and phase-change alloys", "design": {"base": "Sb", "second": "S", "second_percent": 29, "third": "Te", "third_percent": 30, "fourth": null, "fourth_percent": 0}, "nominal_atomic_percent": {"S": 29.0, "Sb": 41.0, "Te": 30.0}, "method": "A learned potential (a NEP) cooled 6 melts of about 100 atoms (starting temperature 1200 K) at 0.7 K/ps, under 0.3 GPa, and another, PET-MAD, annealed them. r²SCAN+rVV10 then relaxed each glass's atoms and volume at 0 K. The melts were cooled under a load, which was chosen to bring six trial glasses near their measured densities. So fast a quench leaves more disorder than a real glass has, and the composition may really crystallise or unmix. VASP then calculated the cells in r²SCAN+rVV10 at one k-point, without spin. A cell counts as relaxed if no force is over 0.15 eV/Å. A learned potential proposes how the ions follow a strain or a field, and directions in which it slides are pinned. That can leave one cell's modulus a fifth too high. The moduli are Voigt's averages, an upper bound. Neighbours are counted within 0.4 Å of the sum of their covalent radii but not across four-membered rings, and their means are over the atoms. The mean bond length averages each kind of bond's median. The formation energy is from the elements' crystals and molecules, whose runs had their own cutoff and k-meshes, with no correction. The electrons' responses are plain r²SCAN's. The spectrum is of independent electrons on a finer mesh, with the empty bands raised by HSE06's shift. Tauc's line is fitted where α is 100,000 to 400,000 per cm. The index is at 1550 nm, from that spectrum alone. The index leaves out the defects' absorption, below the Tauc gap or under 0.25 eV in r²SCAN. A nearly gapless cell's index can be a fifth from the others'.", "check_against_measurements": {"summary": "Against measurements on chalcogenide films and glasses, this method's mean error, and its root-mean-square error in a change, were: density 3% low and 4% (32 cases, and 1 with no value); Young's modulus 14% low and 20% (32 cases); index 7% high and 11% (18 cases); dielectric constant κ 4% high and 24% (8 cases, and 2 with no value); Tauc gap 22% low and 29% (27 cases). Over amorphous materials of all sorts, they were 1% high and 2% for 50 bond lengths, and 1% high and 13% for 53 coordination numbers. Between like materials the Tauc gap did no better than predicting no change. There were too few cases to judge dielectric constant κ. No formation energy or thermal conductivity was compared.", "properties": {"density": {"bar": "met", "least_change_taken_as_resolved": "10%"}, "Young's modulus": {"bar": "missed, with an error in a change of 20%, against a bar of 13% and 44% for predicting no change", "least_change_taken_as_resolved": "22%"}, "refractive index": {"bar": "missed, with an error in a change of 11%, against a bar of 3.5% and 22% for predicting no change", "least_change_taken_as_resolved": "13%"}, "mean bond length": {"bar": "missed, with an error in a change of 2.7% among films, against a bar of 2% and 22% for predicting no change", "least_change_taken_as_resolved": "4%"}, "mean coordination number": {"bar": "missed, with an error in a change of 13% (15% among films), against a bar of 10% and 69% for predicting no change", "least_change_taken_as_resolved": "17%"}}, "failed": {"Tauc gap, between like materials": "an error in a change of 29%, against a bar of 9% and 24% for predicting no change"}}, "remarks": ["Tauc's line is fitted to the cells' mean r²SCAN spectrum of independent electrons, raised by that much, where α is 100,000 to 400,000 cm⁻¹."], "density_g_per_cm3": {"mean": 5.129, "standard_error": 0.017, "cells": 6}, "youngs_modulus_gpa": {"mean": 20.308, "standard_error": 0.739, "cells": 6}, "refractive_index": {"mean": 3.942, "standard_error": 0.048, "cells": 4}, "static_dielectric_constant": {"mean": 35.359, "standard_error": 5.953, "cells": 2}, "tauc_gap_ev": {"mean": 0.963, "standard_error": 0.019, "cells": 4}, "mean_coordination": {"mean": 2.553, "standard_error": 0.024, "cells": 6}, "mean_bond_length_angstrom": {"mean": 2.708, "standard_error": 0.006, "cells": 6}, "formation_energy_ev_per_atom": {"mean": -0.102, "standard_error": 0.003, "cells": 6}, "reuss_lower_bound_on_youngs_modulus_gpa": 17.378, "neighbours": {"S": {"Sb": {"number": 2.08, "median_distance_angstrom": 2.5}}, "Sb": {"S": {"number": 1.472, "median_distance_angstrom": 2.5}, "Sb": {"number": 0.138, "median_distance_angstrom": 2.967}, "Te": {"number": 1.561, "median_distance_angstrom": 2.892}}, "Te": {"Sb": {"number": 2.133, "median_distance_angstrom": 2.892}, "Te": {"number": 0.033, "median_distance_angstrom": 2.753}}}, "spectrum": {"note": "Near and below the gap it includes the defect states that so fast a quench leaves.", "photon_energy_ev": [0.5, 1.0, 1.5, 2.0, 2.5, 3.0, 3.5, 4.0], "epsilon_2": [0.012, 0.947, 6.09, 12.978, 16.53, 17.207, 15.55, 13.033]}, "notes_on_the_results": {"remarks": ["Cell 1 gave no response to a field. The electrons didn't reach self-consistency.", "Cell 4 gave no response to a field. The electrons didn't reach self-consistency.", "HSE06's highest filled and lowest empty levels at Γ, which may be a defect's, lie 0.85, 1.04, 1.10, 0.78 eV apart in the cells. It puts the six levels on each side of the gap 0.31 eV further apart, on average, than r²SCAN does.", "The cells' own indices are 4.023, 3.819, 3.909, 4.013, and those cells' mean density is 5.147 g/cm³."]}, "run_times": ["melt and quench on a learned NEP in LAMMPS, and an anneal on PET-MAD-S 1.6, 6 runs (97 to 103 atoms): 1,112 to 1,325 s each on 4 vCPUs (AMD EPYC).", "r²SCAN+rVV10 relaxation in VASP, 6 runs (97 to 103 atoms): 553 to 2,649 s each on 16 vCPUs (AMD EPYC, Intel Xeon).", "r²SCAN response to a field in VASP, with no result, 2 runs: 8,145 to 10,188 s each on 16 vCPUs (AMD EPYC).", "r²SCAN+rVV10 elastic constants in VASP, 6 runs (97 to 103 atoms): 823 to 1,496 s each on 16 vCPUs (AMD EPYC, Intel Xeon).", "HSE06 levels in VASP, 4 runs (97 to 103 atoms): 168 to 231 s each on 16 vCPUs (AMD EPYC, Intel Xeon).", "r²SCAN optical spectrum in VASP, 4 runs (97 to 103 atoms): 453 to 1,005 s each on 16 vCPUs (AMD EPYC, Intel Xeon).", "r²SCAN response to a field in VASP, 2 runs (97 to 103 atoms): 1,130 to 2,507 s each on 16 vCPUs (AMD EPYC, Intel Xeon).", "r²SCAN+rVV10 force constants in VASP, 2 runs (97 to 103 atoms): 724 to 726 s each on 16 vCPUs (AMD EPYC)."]}